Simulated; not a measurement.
{"formula": "Cu2ZnSnSe4", "space_group": "I-4", "property": "band gap under pressure", "method": {"name": "r²SCAN, from cells of slightly less and more volume with the shape and atoms relaxed, at 0 K", "program": "dft", "known_error": "In our tests of r²SCAN on nine mostly stiff crystals without moments, the gap's dE/d ln V was on average 1.0 eV from the measured one and its dE/dP 7 meV per GPa, though a soft crystal's error per GPa can be many times that."}, "notes": ["The remaining notes are on the crystal's structure and ground state.", "r²SCAN puts Cu's and Ag's filled d levels too high, so such a compound's gap is typically 0.6 to 1.1 eV too narrow, and can close."], "caution": "Some of these results are doubtful; see the notes after them.", "values": {"gap_slope_with_pressure_meV_per_GPa": null, "gap_slope_with_log_volume_eV": null, "least_direct_gap_slope_with_log_volume_eV": null, "hydrostatic_bulk_modulus_GPa": 64.1}, "structure": {"cell": {"a": 5.7, "c": 11.378}, "sites": [["Cu", "2a", 0, 0, 0], ["Cu", "2c", 0, 0.5, 0.25], ["Zn", "2b", 0, 0, 0.5], ["Sn", "2d", 0, 0.5, 0.75], ["Se", "8g", 0.2333, 0.259, 0.1201]], "relaxed_in": "r²SCAN", "starting_structure": "a calculated one from the Materials Project"}, "ground_state": {"method": "r²SCAN", "program": "dft", "energy_above_hull_meV_per_atom": 6, "band_gap_eV": 0.08, "band_gap_with_spin_orbit_eV": 0.0, "magnetic_order": "none"}, "notes_on_the_results": {"notes": ["With 1% less and more volume (steps of 0.01 in ln V), and the shape and atoms relaxed, the pressure changes by +0.66 and −0.62 GPa, which is a bulk modulus of 64.1 GPa. Each 1% of volume changes a by 0.34% and c by 0.33%.", "The r²SCAN gap falls under 0.05 eV, which counts as none, when stretched, so no slope is given. From the squeezed cell to the stretched one, the conduction bands begin 0.099, 0.074 and 0.050 eV above the top of the valence bands.", "Spin–orbit coupling closes the gap in r²SCAN, so these values, which leave it out, may be far off."]}, "run_times": {"this_property": ["r²SCAN relaxation in a fixed cell, 5 runs (8 atoms, 432 k-points): from 19 s (1 step) to 37 s (3 steps) on 16 vCPUs (AMD EPYC), summing to 2.2 min.", "r²SCAN single point with band energies, 3 runs (8 atoms, 245 k-points, bands at 150 k-points): 26 to 29 s each on 16 vCPUs (Intel Xeon), summing to 81 s.", "Together these used 57 vCPU-minutes."]}}